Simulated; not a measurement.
{"material": "Ba₀.₅Sr₀.₅Hf₀.₇₅Sn₀.₂₅O₃/Ba₀.₅Sr₀.₅HfO₃ on Ba₀.₅Sr₀.₅HfO₃(001)", "family": "junctions of perovskite oxides", "design": {"substrate": "Ba0.5Sr0.5HfO3", "face": "001", "first": "Ba0.5Sr0.5Hf0.75Sn0.25O3", "second": "Ba0.5Sr0.5HfO3"}, "junction": "Ba₀.₅Sr₀.₅Hf₀.₇₅Sn₀.₂₅O₃/Ba₀.₅Sr₀.₅HfO₃ on Ba₀.₅Sr₀.₅HfO₃(001)", "structure": "perovskite", "substrate": "Ba₀.₅Sr₀.₅HfO₃", "face": "(001)", "method": {"program": "dft", "version": "0.2.0 for most permittivities and relaxations of superlattices", "settings": "PAW at 520 eV. Each layer is relaxed in r²SCAN as a strained bulk crystal. Its band edges are those of a dielectric-dependent hybrid, which is PBE0 with its share of exact exchange set once to the inverse of the layer's electronic permittivity in r²SCAN. r²SCAN adds the shifts from a finer k-mesh and from spin–orbit coupling. The potentials at the atoms of an r²SCAN superlattice line up the two layers, whose middles are held while the interfaces relax, and the barriers are the mean of its two interfaces'."}, "check_against_measurements": {"summary": "The barrier for holes was compared with five measured junctions (Schafranek et al., 2011; Treske et al., 2015; Baniecki et al., 2017; Kim et al., 2019; Hoffmann et al., 2026), which are too few for a verdict. Two of the five are photoemission values that their authors think 0.3 and 0.4 eV too small, and two more junctions were left out since laboratories disagree. Its mean error was 0.58 eV in a value, more than the measured values' mean size of 0.34 eV, and 0.43 eV in a change between two junctions, which beats predicting no change (0.73 eV) only through one of the five. Two barriers calculated as 1.1 eV were measured as 0.16 and 0.30 eV, and one calculated as −0.54 eV as 0.15 eV. HSE06, which hadn't been chosen beforehand, did better on the same five, with 0.37 eV in a value and 0.16 eV in a change. The barrier for electrons did worse than predicting no change, with a mean error of 1.2 eV on six junctions, whose values were derived from valence offsets and gaps, or from tunnelling fits that their authors call underestimates (Kim et al., 2017 and 2019; Cho et al., 2021). Alloys and the gaps are unchecked.", "properties": {"barrier for holes": {"bar": "missed, with too few cases, an error in a change of 0.43 eV, against a bar of 0.35 and 0.73 for predicting no change, and an error in a value of 0.58 eV, against a bar of 0.17", "least_change_taken_as_resolved": "0.75 eV"}}, "failed": {"barrier for electrons": "an error in a change of 0.83 eV, against a bar of 0.13 and 0.27 for predicting no change"}}, "warnings": "An alloy is one small ordered cell, the interfaces are undoped, and the atoms don't vibrate. Whether a layer could be grown, or would relax its strain, separate or take another structure, is untested. Each bulk layer keeps a centre of inversion, so a ferroelectric is calculated unpolarised. The superlattice's free planes can polarise. In five junctions with a titanate, barring their moves in the plane changed the r²SCAN line-up by up to 0.05 eV. Relaxed in the DFT code's r²SCAN, eleven alloys' lattice constants lay from 0.1% below to 0.8% above the interpolated ones, so an alloy's strains can be out by that much. Two B cations in equal amounts are in rock-salt order, whose gap may be far from a random alloy's. The layers share an AO plane at one interface and a BO₂ plane at the other, and the barriers are the mean of the two. Those planes leave no charge even where the cations' valences differ, so any electron gas is left out.", "definitions": "The barrier for electrons is the second layer's conduction edge less the first's, and that for holes is the first's valence edge less the second's. Of the four methods, the last is the result, and the only one that the check against measurements speaks of. The substrate only sets the lattice in the plane. Strain is positive under tension, against a lattice that in an alloy is interpolated linearly between calculated ones.", "barriers_from_the_first_layer_into_the_second_eV": {"r²SCAN": {"electrons": -0.276, "holes": -0.018}, "HSE06": {"electrons": -0.292, "holes": -0.037}, "dielectric-dependent hybrid": {"electrons": -0.306, "holes": -0.062}, "that hybrid with spin–orbit coupling": {"electrons": -0.332, "holes": -0.062}}, "calculated_alignment": "between straddling and staggered, as one barrier is under 0.1 eV", "layers": [{"material": "Ba₀.₅Sr₀.₅Hf₀.₇₅Sn₀.₂₅O₃", "is_an_ordered_model_of_an_alloy": true, "strains_along_the_cell_vectors_in_the_plane_percent": [0.27, 0.27], "principal_strains_in_the_plane_percent": [0.27, 0.27], "strain_along_the_growth_percent": -0.1, "mean_bonds_A": {"Hf–O": 2.08, "Sn–O": 2.069}, "mean_B_O_B_angles_degrees": {"in the plane": 169.1, "across the plane": 165.4}, "electronic_permittivity_r2scan": 4.14, "share_of_exact_exchange": 0.241, "orbitals_of_the_edges_r2scan": {"valence": {"O 2p": 0.998}, "conduction": {"O 2p": 0.012, "Hf 5d": 0.983}}, "gap_eV": {"r²SCAN": 4.712, "HSE06": 5.752, "dielectric-dependent hybrid": 6.426, "that hybrid with spin–orbit coupling": 6.394}, "structure_before_relaxing_A": {"symbols": ["O", "O", "O", "O", "O", "O", "O", "O", "O", "O", "O", "O", "Hf", "Hf", "Hf", "Sn", "Ba", "Sr", "Ba", "Sr"], "cell": [[5.844, 0.0, 0.0], [0.0, 5.844, 0.0], [0.0, 0.0, 8.229452]], "positions": [[1.3149, 1.6071, -0.205712], [4.2369, 1.3149, 0.205712], [1.6071, 4.5291, -0.205712], [4.5291, 4.2369, 0.205712], [0.292234, 0.0, 2.057363], [2.629766, 2.922, 2.057363], [1.3149, 1.6071, 4.320438], [4.2369, 1.3149, 3.909014], [1.6071, 4.5291, 4.320438], [4.5291, 4.2369, 3.909014], [-0.292234, 0.0, 6.172089], [3.214234, 2.922, 6.172089], [0.0, 0.0, 0.0], [2.922, 2.922, 0.0], [0.0, 0.0, 4.114726], [2.922, 2.922, 4.114726], [2.922, 0.0, 2.057363], [0.0, 2.922, 2.057363], [2.922, 0.0, 6.172089], [0.0, 2.922, 6.172089]]}, "structure_after_relaxing_A": {"symbols": ["O", "O", "O", "O", "O", "O", "O", "O", "O", "O", "O", "O", "Hf", "Hf", "Hf", "Sn", "Ba", "Sr", "Ba", "Sr"], "cell": [[5.844, 0.0, 0.0], [0.0, 5.844, 0.0], [0.006609, -0.009346, 8.235096]], "positions": [[1.321122, 1.599635, 7.984896], [4.265104, 1.343773, 0.033147], [1.585505, 4.490881, 8.201949], [4.529487, 4.235019, 0.2502], [0.169927, 0.191087, 2.060498], [2.683104, 2.792181, 2.066639], [1.419393, 1.509149, 4.365622], [4.380501, 1.458665, 4.083093], [1.470108, 4.375989, 4.152003], [4.431216, 4.325505, 3.869474], [5.680682, -0.200433, 6.174598], [3.167505, 3.042473, 6.168457], [0.0, -0.0, 0.0], [2.922, 2.922, 0.0], [0.003304, -0.004673, 4.117548], [2.925304, 2.917327, 4.117548], [2.938481, -0.025762, 2.068569], [0.023893, 2.876149, 2.082996], [2.912128, 0.016416, 6.166527], [-0.017284, 2.958505, 6.1521]]}}, {"material": "Ba₀.₅Sr₀.₅HfO₃", "is_an_ordered_model_of_an_alloy": true, "strains_along_the_cell_vectors_in_the_plane_percent": [0.0, 0.0], "principal_strains_in_the_plane_percent": [0.0, 0.0], "strain_along_the_growth_percent": 0.06, "mean_bonds_A": {"Hf–O": 2.083}, "mean_B_O_B_angles_degrees": {"in the plane": 167.6, "across the plane": 164.3}, "electronic_permittivity_r2scan": 4.21, "share_of_exact_exchange": 0.237, "orbitals_of_the_edges_r2scan": {"valence": {"O 2p": 0.997}, "conduction": {"O 2p": 0.016, "Hf 5d": 0.984}}, "gap_eV": {"r²SCAN": 4.418, "HSE06": 5.423, "dielectric-dependent hybrid": 6.058, "that hybrid with spin–orbit coupling": 6.0}, "structure_before_relaxing_A": {"symbols": ["O", "O", "O", "O", "O", "O", "O", "O", "O", "O", "O", "O", "Hf", "Hf", "Hf", "Hf", "Ba", "Sr", "Ba", "Sr"], "cell": [[5.844, 0.0, 0.0], [0.0, 5.844, 0.0], [0.0, 0.0, 8.264]], "positions": [[1.3149, 1.6071, -0.206617], [4.2369, 1.3149, 0.206617], [1.6071, 4.5291, -0.206617], [4.5291, 4.2369, 0.206617], [0.292177, 0.0, 2.066], [2.629823, 2.922, 2.066], [1.3149, 1.6071, 4.338617], [4.2369, 1.3149, 3.925383], [1.6071, 4.5291, 4.338617], [4.5291, 4.2369, 3.925383], [-0.292177, 0.0, 6.198], [3.214177, 2.922, 6.198], [0.0, 0.0, 0.0], [2.922, 2.922, 0.0], [0.0, 0.0, 4.132], [2.922, 2.922, 4.132], [2.922, 0.0, 2.066], [0.0, 2.922, 2.066], [2.922, 0.0, 6.198], [0.0, 2.922, 6.198]]}, "structure_after_relaxing_A": {"symbols": ["O", "O", "O", "O", "O", "O", "O", "O", "O", "O", "O", "O", "Hf", "Hf", "Hf", "Hf", "Ba", "Sr", "Ba", "Sr"], "cell": [[5.844, 0.0, 0.0], [0.0, 5.844, 0.0], [0.0, 0.0, 8.269036]], "positions": [[1.339058, 1.582951, 7.994732], [4.294497, 1.372496, 0.001668], [1.549503, 4.471504, 8.267368], [4.504942, 4.261049, 0.274304], [0.161336, 0.234651, 2.067259], [2.685296, 2.762743, 2.067259], [1.339058, 1.582951, 4.408822], [4.294497, 1.372496, 4.13285], [1.549503, 4.471504, 4.136186], [4.504942, 4.261049, 3.860214], [5.682664, -0.234651, 6.201777], [3.158704, 3.081257, 6.201777], [-0.0, -0.0, 0.0], [2.922, 2.922, 0.0], [-0.0, -0.0, 4.134518], [2.922, 2.922, 4.134518], [2.949366, -0.027577, 2.067259], [0.038569, 2.882416, 2.067259], [2.894634, 0.027577, 6.201777], [-0.038569, 2.961584, 6.201777]]}}], "superlattice": {"thicknesses_A": {"Ba₀.₅Sr₀.₅Hf₀.₇₅Sn₀.₂₅O₃": 22.6, "Ba₀.₅Sr₀.₅HfO₃": 26.9}, "atoms_held": [1, 3, 6, 8, 11, 14, 17, 20, 23, 26, 29, 31, 34, 36, 39, 42, 45, 48, 51, 53, 56, 59, 63, 66, 70, 73, 76, 79, 82, 85, 89, 92, 95, 98, 102, 105, 108, 111, 115, 118], "structure_before_relaxing_A": {"symbols": ["O", "O", "O", "O", "O", "O", "O", "O", "O", "O", "O", "O", "O", "O", "O", "O", "O", "O", "O", "O", "O", "O", "O", "O", "O", "O", "O", "O", "O", "O", "O", "O", "O", "Hf", "Hf", "Hf", "Hf", "Hf", "Hf", "Hf", "Hf", "Sn", "Sn", "Sn", "Ba", "Ba", "Ba", "Sr", "Sr", "Sr", "Ba", "Ba", "Sr", "Sr", "Sr", "O", "O", "O", "O", "O", "O", "O", "O", "O", "O", "O", "O", "O", "O", "O", "O", "O", "O", "O", "O", "O", "O", "O", "O", "O", "O", "O", "O", "O", "O", "O", "O", "O", "O", "O", "O", "O", "O", "O", "Hf", "Hf", "Hf", "Hf", "Hf", "Hf", "Hf", "Hf", "Hf", "Hf", "Hf", "Hf", "Hf", "Ba", "Ba", "Ba", "Sr", "Sr", "Sr", "Ba", "Ba", "Ba", "Ba", "Sr", "Sr", "Sr"], "cell": [[5.844, 0.0, 0.0], [0.0, 5.844, 0.0], [0.018175, -0.025702, 49.520881]], "positions": [[1.332688, 1.583279, 49.270681], [1.321122, 1.599635, 7.984896], [1.327731, 1.590289, 16.219992], [4.271713, 1.334427, 8.268243], [4.278322, 1.325081, 16.503339], [1.597071, 4.474525, 49.487734], [1.585505, 4.490881, 8.201949], [1.592114, 4.481535, 16.437045], [4.536096, 4.225673, 8.485296], [4.542705, 4.216327, 16.720392], [0.169927, 0.191087, 2.060498], [0.176536, 0.181741, 10.295594], [0.183145, 0.172395, 18.53069], [2.683104, 2.792181, 2.066639], [2.689713, 2.782835, 10.301735], [2.696322, 2.773489, 18.536831], [1.419393, 1.509149, 4.365622], [1.426002, 1.499803, 12.600718], [1.432611, 1.490457, 20.835814], [4.380501, 1.458665, 4.083093], [4.38711, 1.449319, 12.318189], [4.393719, 1.439973, 20.553285], [1.470108, 4.375989, 4.152003], [1.476717, 4.366643, 12.387099], [1.483326, 4.357297, 20.622195], [4.431216, 4.325505, 3.869474], [4.437825, 4.316159, 12.10457], [4.444434, 4.306813, 20.339666], [5.680682, 5.643567, 6.174598], [5.687291, 5.634221, 14.409694], [3.167505, 3.042473, 6.168457], [3.174114, 3.033127, 14.403553], [3.180723, 3.023781, 22.638649], [0.0, 0.0, 0.0], [0.006609, 5.834654, 8.235096], [0.013218, 5.825308, 16.470192], [2.928609, 2.912654, 8.235096], [2.935218, 2.903308, 16.470192], [0.003304, 5.839327, 4.117548], [0.009913, 5.829981, 12.352644], [0.016522, 5.820635, 20.58774], [2.925304, 2.917327, 4.117548], [2.931913, 2.907981, 12.352644], [2.938522, 2.898635, 20.58774], [2.938481, 5.818238, 2.068569], [2.94509, 5.808892, 10.303665], [2.951699, 5.799546, 18.538761], [0.023893, 2.876149, 2.082996], [0.030502, 2.866803, 10.318092], [0.037111, 2.857457, 18.553188], [2.912128, 0.016416, 6.166527], [2.918737, 0.00707, 14.401623], [5.826716, 2.958505, 6.1521], [5.833325, 2.949159, 14.387196], [5.839934, 2.939813, 22.622292], [1.357233, 1.557249, 24.439469], [1.357233, 1.55725, 32.708505], [1.357233, 1.557249, 40.977541], [4.312672, 1.346794, 24.715441], [4.312672, 1.346794, 32.984477], [4.312672, 1.346794, 41.253513], [4.294497, 1.372496, 0.001668], [1.567678, 4.445802, 24.712105], [1.567678, 4.445802, 32.981141], [1.567678, 4.445802, 41.250177], [4.523117, 4.235348, 24.988077], [4.523117, 4.235348, 33.257113], [4.523117, 4.235348, 41.526149], [4.504942, 4.261049, 0.274304], [0.179511, 0.20895, 26.781032], [0.179511, 0.20895, 35.050068], [0.179511, 0.20895, 43.319104], [2.703471, 2.737042, 26.781032], [2.703471, 2.737042, 35.050068], [2.703471, 2.737042, 43.319104], [1.357233, 1.557249, 29.122595], [1.357233, 1.557249, 37.391631], [1.357233, 1.557249, 45.660667], [4.312672, 1.346794, 28.846623], [4.312672, 1.346794, 37.115659], [4.312672, 1.346794, 45.384695], [1.567678, 4.445802, 28.849959], [1.567678, 4.445802, 37.118995], [1.567678, 4.445802, 45.388031], [4.523117, 4.235348, 28.573987], [4.523117, 4.235348, 36.843023], [4.523117, 4.235348, 45.112059], [5.700839, 5.583648, 22.646514], [5.700839, 5.583648, 30.91555], [5.700839, 5.583648, 39.184586], [5.700839, 5.583648, 47.453622], [3.176879, 3.055556, 30.91555], [3.176879, 3.055555, 39.184586], [3.176879, 3.055555, 47.453622], [0.018175, 5.818298, 24.713773], [0.018175, 5.818299, 32.982809], [0.018175, 5.818299, 41.251845], [2.940175, 2.896299, 24.713773], [2.940175, 2.896299, 32.982809], [2.940175, 2.896299, 41.251845], [2.922, 2.922, 0.0], [0.018175, 5.818298, 28.848291], [0.018175, 5.818299, 37.117327], [0.018175, 5.818298, 45.386363], [2.940175, 2.896299, 28.848291], [2.940175, 2.896299, 37.117327], [2.940175, 2.896299, 45.386363], [2.967541, 5.790722, 26.781032], [2.967541, 5.790722, 35.050068], [2.967541, 5.790722, 43.319104], [0.056744, 2.856715, 26.781032], [0.056744, 2.856715, 35.050068], [0.056744, 2.856715, 43.319104], [2.912809, 0.001876, 22.646514], [2.912809, 0.001876, 30.91555], [2.912809, 0.001876, 39.184586], [2.912809, 0.001876, 47.453622], [5.823606, 2.935883, 30.91555], [5.823606, 2.935883, 39.184586], [5.823606, 2.935883, 47.453622]]}, "structure_after_relaxing_A": {"symbols": ["O", "O", "O", "O", "O", "O", "O", "O", "O", "O", "O", "O", "O", "O", "O", "O", "O", "O", "O", "O", "O", "O", "O", "O", "O", "O", "O", "O", "O", "O", "O", "O", "O", "Hf", "Hf", "Hf", "Hf", "Hf", "Hf", "Hf", "Hf", "Sn", "Sn", "Sn", "Ba", "Ba", "Ba", "Sr", "Sr", "Sr", "Ba", "Ba", "Sr", "Sr", "Sr", "O", "O", "O", "O", "O", "O", "O", "O", "O", "O", "O", "O", "O", "O", "O", "O", "O", "O", "O", "O", "O", "O", "O", "O", "O", "O", "O", "O", "O", "O", "O", "O", "O", "O", "O", "O", "O", "O", "O", "Hf", "Hf", "Hf", "Hf", "Hf", "Hf", "Hf", "Hf", "Hf", "Hf", "Hf", "Hf", "Hf", "Ba", "Ba", "Ba", "Sr", "Sr", "Sr", "Ba", "Ba", "Ba", "Ba", "Sr", "Sr", "Sr"], "cell": [[5.844, 0.0, 0.0], [0.0, 5.844, 0.0], [0.018175, -0.025702, 49.520881]], "positions": [[1.346924, 1.570158, 49.257889], [1.321122, 1.599635, 7.984896], [1.327537, 1.590977, 16.220619], [4.271713, 1.334427, 8.268243], [4.277134, 1.324088, 16.501465], [1.58486, 4.461996, 49.499819], [1.585505, 4.490881, 8.201949], [1.59231, 4.482015, 16.441434], [4.536096, 4.225673, 8.485296], [4.543335, 4.216276, 16.722196], [0.168027, 0.202357, 2.057479], [0.176536, 0.181741, 10.295594], [0.179369, 0.177442, 18.533455], [2.68564, 2.78143, 2.07158], [2.689713, 2.782835, 10.301735], [2.699391, 2.769329, 18.538503], [1.415075, 1.513883, 4.370818], [1.426002, 1.499803, 12.600718], [1.429604, 1.492826, 20.839923], [4.377606, 1.455598, 4.088973], [4.38711, 1.449319, 12.318189], [4.390471, 1.437496, 20.565905], [1.474593, 4.381509, 4.144718], [1.476717, 4.366643, 12.387099], [1.484009, 4.360016, 20.616526], [4.435159, 4.323255, 3.867401], [4.437825, 4.316159, 12.10457], [4.446796, 4.305049, 20.338519], [5.682023, 5.64035, 6.174043], [5.687291, 5.634221, 14.409694], [3.166736, 3.045771, 6.168824], [3.174114, 3.033127, 14.403553], [3.17467, 3.036641, 22.6376], [-0.00078, -0.003043, -0.004464], [0.006609, 5.834654, 8.235096], [0.013066, 5.826349, 16.471509], [2.928609, 2.912654, 8.235096], [2.935901, 2.903266, 16.471007], [0.003636, 5.841167, 4.116599], [0.009913, 5.829981, 12.352644], [0.015715, 5.821159, 20.591519], [2.925803, 2.9174, 4.118896], [2.931913, 2.907981, 12.352644], [2.937678, 2.900408, 20.589528], [2.939393, 5.818872, 2.067612], [2.94509, 5.808892, 10.303665], [2.951869, 5.800495, 18.540867], [0.025681, 2.877983, 2.087054], [0.030502, 2.866803, 10.318092], [0.038787, 2.860171, 18.555685], [2.911756, 0.01692, 6.166273], [2.918737, 0.00707, 14.401623], [5.826382, 2.959123, 6.153062], [5.833325, 2.949159, 14.387196], [5.836372, 2.937803, 22.621779], [1.341702, 1.573302, 24.446834], [1.357233, 1.55725, 32.708505], [1.356766, 1.557492, 40.977446], [4.295359, 1.330587, 24.729566], [4.312672, 1.346794, 32.984477], [4.312046, 1.346443, 41.256343], [4.280683, 1.358309, 0.016512], [1.58394, 4.462329, 24.695608], [1.567678, 4.445802, 32.981141], [1.568257, 4.446504, 41.24764], [4.535633, 4.222015, 24.971395], [4.523117, 4.235348, 33.257113], [4.523125, 4.234922, 41.52693], [4.520023, 4.247019, 0.264533], [0.18284, 0.199725, 26.781246], [0.179511, 0.20895, 35.050068], [0.183357, 0.205776, 43.318241], [2.70114, 2.74857, 26.773192], [2.703471, 2.737042, 35.050068], [2.700262, 2.740838, 43.320101], [1.359966, 1.553861, 29.117951], [1.357233, 1.557249, 37.391631], [1.360176, 1.555767, 45.660575], [4.314289, 1.347337, 28.839382], [4.312672, 1.346794, 37.115659], [4.316098, 1.351178, 45.374877], [1.56647, 4.442774, 28.855756], [1.567678, 4.445802, 37.118995], [1.56515, 4.443428, 45.395678], [4.522003, 4.234967, 28.572993], [4.523117, 4.235348, 36.843023], [4.519871, 4.23917, 45.114278], [5.696674, 5.616514, 22.651657], [5.699228, 5.585525, 30.915322], [5.700839, 5.583648, 39.184586], [5.695769, 5.593127, 47.450472], [3.177656, 3.052767, 30.913746], [3.176879, 3.055555, 39.184586], [3.181949, 3.044286, 47.458499], [0.019456, 5.821113, 24.714641], [0.018175, 5.818299, 32.982809], [0.018188, 5.817897, 41.251495], [2.939547, 2.894844, 24.706923], [2.940175, 2.896299, 32.982809], [2.939408, 2.896523, 41.252247], [2.923046, 2.923321, 0.003094], [0.01843, 5.815941, 28.84772], [0.018175, 5.818299, 37.117327], [0.018369, 5.82006, 45.38504], [2.940007, 2.895714, 28.845543], [2.940175, 2.896299, 37.117327], [2.940685, 2.896512, 45.387478], [2.967682, 5.788101, 26.779508], [2.967541, 5.790722, 35.050068], [2.966879, 5.790607, 43.319048], [0.05425, 2.852732, 26.774076], [0.056744, 2.856715, 35.050068], [0.054692, 2.856104, 43.320937], [2.923776, -0.001414, 22.641435], [2.913328, 0.001796, 30.914463], [2.912809, 0.001876, 39.184586], [2.913259, 0.00384, 47.453053], [5.824904, 2.935089, 30.91308], [5.823606, 2.935883, 39.184586], [5.826633, 2.939531, 47.456407]]}}, "run_times": ["r²SCAN relaxation of a strained layer in the DFT code, 4 runs (20 atoms): 79 to 240 s each on 16 vCPUs (AMD EPYC, Intel Xeon).", "r²SCAN bands and permittivity of a strained layer in the DFT code, 2 runs (20 atoms): 123 to 234 s each on 16 vCPUs (AMD EPYC, Intel Xeon).", "r²SCAN, HSE06, dielectric-dependent hybrid and spin–orbit levels of a strained layer in the DFT code, 2 runs (20 atoms): 259 to 461 s each on 16 vCPUs (AMD EPYC, Intel Xeon).", "r²SCAN relaxation of the superlattice (120 atoms): 415 s on 16 vCPUs (Intel Xeon)."]}